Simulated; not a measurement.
{"formula": "NaBS2O8", "space_group": "P2/c", "property": "point defect", "of": {"defect": "O vacancy", "site": ["O", "4g", 0.3257, 0.3406, 0.8111]}, "method": {"name": "DD-RSH-CAM supercell at one k-point, with the atoms held where r²SCAN left them after a search in PBEsol, and corrected for its size", "program": "VASP 6.6.1, with our DFT code for the band gap and the permittivities, and pydefect 0.10.1 for the correction", "known_error": "Seven anion vacancies' levels were 0.2 eV from measured ones on average."}, "notes": ["Only the nearest neighbours are listed, so longer bonds may be left out.", "In our tests on nine oxides of Zn, Cd or main-group metals, DD-RSH-CAM's gap was always wider than the measured one, by 0.7 eV on average. So this gap may be too wide, and levels may lie nearer one edge or both than is given.", "The remaining notes are on the crystal's structure and ground state.", "The gap in r²SCAN is typically 20 to 30% too narrow, by our tests."], "caution": "Some of these results are doubtful; see the notes after them.", "values": {"host_band_gap_eV": 11.77, "stable_charges": [2, 0], "further_charges_may_be_stable": true, "transition_levels": [{"charges": "+2/0", "above_valence_band_eV": 4.47, "below_conduction_band_eV": 7.3}]}, "structure": {"cell": {"a": 5.513, "b": 7.535, "c": 7.77, "beta": 108.78}, "sites": [["Na", "2e", 0, 0.066, 0.25], ["B", "2f", 0.5, 0.5457, 0.25], ["S", "4g", 0.3685, 0.2746, 0.0051], ["O", "4g", 0.1628, 0.1535, 0.9927], ["O", "4g", 0.3224, 0.4422, 0.1038], ["O", "4g", 0.3257, 0.3406, 0.8111], ["O", "4g", 0.3747, 0.2121, 0.4131]], "relaxed_in": "r²SCAN", "starting_structure": "a calculated one from the Materials Project"}, "ground_state": {"method": "r²SCAN", "program": "our DFT code", "energy_above_hull_meV_per_atom": 0, "magnetic_order": "none"}, "notes_on_the_results": {"notes": ["Charges from +2 to 0 were calculated, in a supercell of 96 atoms whose images lie 11.0 Å apart. There, at one mean-value k-point, away from Γ, VASP relaxed nine defect structures with PBEsol, and then, with r²SCAN, the best at each charge that the defect held. A relaxation stops, often at its first step in the second functional, once it is predicted to gain under 4 meV more in the first or 8 meV in the second, and that gain is counted. One that runs out of steps may have up to 50 meV left. The size correction (after Kumagai and Oba) uses a static permittivity of 3.4 to 5.9 by axis. Of three sites it is on the one that is lowest at a charge of +2, by 1.35 and 2.12 eV in PBEsol. Its other charges were started only there, and on another site its levels may differ. Of the four sites that O has, only three were calculated.", "VASP then ran DD-RSH-CAM on three of the defect's structures and on the perfect cell, with the atoms held. Those are the states that were stable in r²SCAN or might become so, and the hybrid hasn't tested any other charge. The valence-band top is the perfect cell's highest level, moved by r²SCAN's step from its k-point to the true top, and the gap of 11.8 eV is DD-RSH-CAM's by our DFT code. DD-RSH-CAM's share of exact exchange falls from 100% at short range to 45% at long range, which is the inverse of the crystal's electronic permittivity, and is half way between at 0.3 Å.", "As the Fermi level rises through the gap, the defect's charge goes from +2 to 0. (+2/0) lies 4.47 eV above the valence-band top and 7.30 eV below the conduction-band bottom. It takes more than one electron at once (negative U), and there the charge +1 lies 0.41 eV higher. No negative state was found to be stable in the gap.", "Counting from the valence-band top, the study from r²SCAN's energies, in HSE06's gap of 8.2 eV, has (+2/0) at 2.05 eV. That puts (+2/0) 6.20 eV below HSE06's conduction-band bottom.", "At a charge of +2, one S atom nearby moves 1.1 Å away from the site, and then has 4 O at 1.41 to 1.70 Å. At a charge of 0, one O atom nearby moves 1.1 Å, to lie between two empty sites, and then has 1 S at 1.44 Å.", "At a charge of 0, DD-RSH-CAM leaves a force of 2.0 eV/Å, net of any in the perfect cell, on an atom, so that state might gain up to some tenths of an eV by relaxing.", "No run was made at a negative charge, since the search stops where PBEsol shows no level of the defect's own for more electrons, so such a state isn't ruled out."]}, "run_times": {"this_property": ["Our DFT code, r²SCAN DFPT permittivity and Born charges with their ground state (24 atoms, 36 k-points, further k-points of its own for the field's response): 16 s on 16 vCPUs (AMD EPYC).", "Our DFT code, RPA@r²SCAN dielectric matrix at one q-point with its ground state (24 atoms, 2 k-points, 1,275 empty bands, 150 eV screening cutoff): 33 s on 16 vCPUs (Intel Xeon).", "Our DFT code, DD-RSH-CAM single point (24 atoms, 20 k-points): 68 s on 16 vCPUs (Intel Xeon).", "Our DFT code, r²SCAN single point (24 atoms, 36 k-points): 21 s on 4 vCPUs (Intel Xeon).", "Our DFT code, HSE06 single point (24 atoms, 20 k-points): 26 s on 16 vCPUs (AMD EPYC).", "Our DFT code, r²SCAN single point with band energies (24 atoms, 72 k-points, bands at 4 k-points): 4 s on 16 vCPUs (AMD EPYC).", "Our DFT code, r²SCAN DFPT Γ-point phonons, permittivity and Born charges with their ground state (24 atoms, 36 k-points, further k-points of its own for the field's response): 44 s on 16 vCPUs (AMD EPYC).", "pydefect, finite-size charge corrections, 10 runs: 2 to 4 s each on 4 vCPUs, summing to 26 s.", "Its runs, timed or not, include those on the perfect crystal, and the semilocal search for the defect's structures."]}}